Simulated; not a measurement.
{"conductor": "Cu (fcc)", "space_group": "Fm-3m (225)", "shape": "a free-standing wire along [111]", "atoms_in_the_bare_cut's_repeat": "Cu42", "nominal_diameter_nm_at_r²SCAN's_lattice": 0.99, "series": ["The wires of Cu (fcc) along [111]"], "about": "The ballistic conductance counts the channels that are open along the current, with the atoms at rest. It's the most that this perfect periodic structure could pass, with ideal contacts, and isn't a resistivity: a real line conducts far less once it's longer than a mean free path, and roughness can scatter its surface's states most.", "method": "Plane-wave PAW DFT in VASP, in r²SCAN, PBEsol and RPBE, at 450 eV, with the datasets Cu, about 11 Å of vacuum and no dipole correction. The structure is r²SCAN's, and in PBEsol and RPBE it's scaled evenly to that method's own bulk volume, without being relaxed again. The self-consistent run, which gives the work function, has a Gaussian smearing of 0.06 eV, and k-points that span 60 Å or more. In its fixed potential we took the bands and their slopes at 33 k-points in r²SCAN, on a mesh that is 3 times as fine near the Fermi level. Our own script then continued each level linearly across its cell of that mesh, found the chemical potential at 300 K, and averaged the number of open channels over the electrons' energies. The bulk's values are calculated likewise, along the same direction. The nominal diameter and cross-section are those of a cylinder that holds the conductor's atoms at the bulk's mean volume for an atom. The excess energy is at 0 K, over as much of the bulk crystal as its atoms make. 1 fΩ m² is 10⁻¹⁵ Ω m², and one quantum is 77.5 µS.", "structure_found_by": "Of the round cuts of about this diameter through the crystal, we took the one that breaks the fewest bonds for its girth, by a count of bonds and not by DFT. It keeps r²SCAN's bulk lattice along its axis, in the shortest repeat. PBEsol relaxed all its atoms, both as cut and from a shaken start with no symmetry. The shaken one ended no lower, to within 11 meV, so r²SCAN then relaxed the other. Longer repeats and other packings weren't searched, so it needn't be the lowest form, and a real wire might reconstruct or break up. r²SCAN's relaxation has 0.1 eV of smearing, and k-points that span 40 Å or more. With those it also tried a start with parallel moments and one with mixed signs. No moment of 0.1 μB stayed that lowers the cell by 3 meV, so the final runs start with no spin.", "tests": "Our sums gave free electrons' exact conductance within 1% in one, two and three dimensions, but they can miscount at a node or a small gap, usually upwards, unless the mesh there is very fine. Several metals' bulk conductances are within about 1% of those that a second code, our DFT code, gave by another method, and CoSi's and CuAl2's within 3%. A finer mesh moved most tested bulks' by at most about 1%. In six wires, of Cu, Ru, Mo, NiAl, CoSi and NbAs, a cutoff of 600 eV, 5 Å more vacuum or denser k-points in the self-consistent run moved r²SCAN's conductance by at most 1.3%, its excess energy by 0.2% and its work function by 0.09 eV (2%). Two other settings matter more. ", "lab_check": "The conductance hasn't been checked against measurements. The work functions missed our check, on 24 clean faces of ten elements, in films of 1.5 nm or more, against Derry, Kern and Worth's recommended values (as arXiv:1902.07811 quotes them). On average r²SCAN's were 0.28 eV (5.9%) off, PBEsol's 0.20 eV (4.2%) and RPBE's 0.41 eV (8.7%), mostly too low, where our mark was 5%. Their changes between faces were 38 to 43% off, against a mark of 35%, though about 89% had the right sign.", "results": {"r²SCAN": {"ballistic_conductance_along": {"[111]": {"in_quanta_of_2e2_over_h": 8.15, "per_area_of_the_cross_section_per_fOhm_m2": 0.815, "the_bulk's_per_fOhm_m2": 1.12, "over_the_bulk's": 0.729, "quanta_with_the_chemical_potential_shifted_by_eV": {"-0.2": 10.1, "-0.1": 11.0, "+0.1": 7.86, "+0.2": 10.1}, "conductivity_over_the_bulk's_if_all_states_had_one_lifetime": 0.52}}, "density_of_states_at_the_chemical_potential_per_eV_and_atom_of_the_conductor": 0.24, "the_bulk's_density_of_states": 0.282, "work_function_eV": 4.28, "excess_energy_eV_per_atom": 0.56, "excess_energy_per_nominal_surface_J_m2": 1.95}, "PBEsol": {"lengths_scaled_by": 0.9966, "ballistic_conductance_along": {"[111]": {"in_quanta_of_2e2_over_h": 8.35, "per_area_of_the_cross_section_per_fOhm_m2": 0.84, "the_bulk's_per_fOhm_m2": 1.12, "over_the_bulk's": 0.747, "quanta_with_the_chemical_potential_shifted_by_eV": {"-0.2": 9.77, "-0.1": 11.0, "+0.1": 8.06, "+0.2": 10.3}, "conductivity_over_the_bulk's_if_all_states_had_one_lifetime": 0.531}}, "density_of_states_at_the_chemical_potential_per_eV_and_atom_of_the_conductor": 0.256, "the_bulk's_density_of_states": 0.295, "work_function_eV": 4.38, "excess_energy_eV_per_atom": 0.579, "excess_energy_per_nominal_surface_J_m2": 2.03}, "RPBE": {"lengths_scaled_by": 1.0272, "ballistic_conductance_along": {"[111]": {"in_quanta_of_2e2_over_h": 7.74, "per_area_of_the_cross_section_per_fOhm_m2": 0.734, "the_bulk's_per_fOhm_m2": 1.06, "over_the_bulk's": 0.689, "quanta_with_the_chemical_potential_shifted_by_eV": {"-0.2": 9.02, "-0.1": 10.8, "+0.1": 8.32, "+0.2": 10.6}, "conductivity_over_the_bulk's_if_all_states_had_one_lifetime": 0.487}}, "density_of_states_at_the_chemical_potential_per_eV_and_atom_of_the_conductor": 0.266, "the_bulk's_density_of_states": 0.309, "work_function_eV": 4.11, "excess_energy_eV_per_atom": 0.42, "excess_energy_per_nominal_surface_J_m2": 1.39}}, "agreement_on_the_conductance_per_area": {"[111]": {"range_across_methods_as_percent_of_their_mean": 13, "it_is": "below the bulk's in every method"}}, "inside_the_wire": {"about": "In r²SCAN. The shares of the conductance along [111] weigh each state by its projections on the atoms' spheres, which favour d orbitals.", "a_bond_joins_atoms_of_the_ideal_cut_within_A": 3.03, "percent_of_the_bulk's_bonds_lost": 25, "mean_change_in_a_bond's_length_percent": -1.2, "widest_distance_across_between_nuclei_A": 8.8, "percent_of_atoms_that_lost_a_bond": 71, "percent_of_the_conductance_on_those": 71}, "structure_in_r²SCAN": {"repeat_A": [[6.1932, 0.0, 0.0]], "currents'_directions": {"[111]": [1.0, 0.0, 0.0]}, "atoms_A": [["Cu", 0.0, 4.373, 8.414], ["Cu", 4.142, 5.102, 9.666], ["Cu", 2.051, 5.82, 8.42], ["Cu", 4.124, 5.099, 7.153], ["Cu", 2.07, 3.644, 9.674], ["Cu", 0.0, 6.558, 9.675], ["Cu", 2.039, 3.67, 7.166], ["Cu", 4.154, 2.941, 8.429], ["Cu", -0.006, 4.377, 10.905], ["Cu", 0.006, 6.531, 7.171], ["Cu", 4.09, 7.26, 8.427], ["Cu", 2.103, 5.829, 10.908], ["Cu", 0.009, 4.29, 5.832], ["Cu", -0.009, 2.096, 9.632], ["Cu", 2.043, 5.906, 5.841], ["Cu", 4.15, 2.913, 11.028], ["Cu", 0.0, 2.167, 7.14], ["Cu", 2.059, 8.096, 9.631], ["Cu", 4.135, 7.289, 11.03], ["Cu", 4.144, 5.102, 12.215], ["Cu", 2.049, 8.028, 7.145], ["Cu", 4.166, 2.913, 5.869], ["Cu", 2.027, 1.44, 8.42], ["Cu", 4.079, 7.287, 5.865], ["Cu", 2.115, 3.623, 12.213], ["Cu", 0.02, 8.769, 8.422], ["Cu", -0.019, 6.58, 12.218], ["Cu", 4.131, 5.102, 4.72], ["Cu", 2.062, 1.538, 10.892], ["Cu", 2.123, 3.738, 4.748], ["Cu", 4.07, 0.881, 9.696], ["Cu", -0.056, 6.467, 4.749], ["Cu", 0.0, 8.669, 10.893], ["Cu", 0.056, 2.246, 12.059], ["Cu", 2.102, 1.603, 5.976], ["Cu", 4.091, 0.878, 7.233], ["Cu", 2.026, 7.955, 12.056], ["Cu", 4.167, 9.317, 9.694], ["Cu", -0.037, 8.597, 5.976], ["Cu", 0.037, 4.374, 13.29], ["Cu", 2.039, 5.811, 13.298], ["Cu", 4.154, 9.321, 7.218]]}, "run_times": ["r²SCAN relaxation of a bulk crystal, in VASP (1 atoms): 18 s on 16 vCPUs (AMD EPYC).", "r²SCAN bands of a bulk crystal, in VASP (1 atoms): 175 s on 16 vCPUs (AMD EPYC).", "PBEsol relaxation of a bulk crystal, in VASP, 2 runs (1 atoms): 5 to 10 s each on 16 vCPUs (AMD EPYC).", "PBEsol bands of a bulk crystal, in VASP (1 atoms): 83 s on 16 vCPUs (AMD EPYC).", "RPBE relaxation of a bulk crystal, in VASP, 2 runs (1 atoms): 6 to 14 s each on 16 vCPUs (AMD EPYC).", "RPBE bands of a bulk crystal, in VASP (1 atoms): 78 s on 16 vCPUs (AMD EPYC).", "PBEsol relaxation of a wire, in VASP, 2 runs (42 atoms): 1,129 to 1,412 s each on 32 vCPUs (AMD EPYC).", "r²SCAN relaxation of a wire, in VASP (42 atoms): 1,970 s on 32 vCPUs (AMD EPYC).", "r²SCAN single point of a wire, in VASP, 2 runs (42 atoms): 1,726 to 3,349 s each on 32 vCPUs (AMD EPYC, Intel Xeon).", "r²SCAN bands of a wire, in VASP (42 atoms): 4,367 s on 32 vCPUs (AMD EPYC).", "r²SCAN single point of a bulk crystal, in VASP (1 atoms): 39 s on 16 vCPUs (AMD EPYC).", "PBEsol bands of a wire, in VASP (42 atoms): 2,725 s on 32 vCPUs (AMD EPYC).", "PBEsol single point of a bulk crystal, in VASP (1 atoms): 25 s on 16 vCPUs (AMD EPYC).", "RPBE bands of a wire, in VASP (42 atoms): 2,301 s on 32 vCPUs (AMD EPYC).", "RPBE single point of a bulk crystal, in VASP (1 atoms): 22 s on 16 vCPUs (AMD EPYC)."]}